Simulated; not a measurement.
{"material": "amorphous HfSiO₄", "defect": "Si in place of Hf", "method": "These results are calculated by density functional theory, in the hybrid HSE06 unless a key names another functional. The film is modelled by 6 periodic cells, with no surface, which were chosen from 8 for a low energy, a wide gap and few dangling bonds. First the learned potential PET-MAD-S 1.6 quenched them from the melt at about 70 K/ps, with springs to keep hot anions from pairing. r²SCAN then aged each by keeping whichever of over 100 local disturbances lowered it, and r²SCAN+rVV10 relaxed it to zero stress. Plain r²SCAN then relaxed its atoms once more. Each site is a random Hf atom of a cell. The film only relaxes about the defect, and isn't melted or annealed with it, so an impurity that was there during growth may be bonded otherwise. Our plane-wave PAW DFT code relaxed each charge at fixed volume and spin, first in r²SCAN (500 eV) from distorted starts and from the neighbouring charges' structures, and then in HSE06 (450 eV) from the best of those, at Γ. Spin–orbit coupling and zero-point motion are left out. Charged cells have Kumagai and Oba's correction, and vertical levels that of Gake et al., both in our own code, with the film's dielectric constants from perturbation theory in r²SCAN, at Γ in one to three of its cells.", "known_error": "In our tests, mostly on vacancies, H and main-group guests in oxides and nitrides, a site's thermodynamic level in HSE06 moved by 0.05 eV in VASP at the same structures (root mean square), by 0.2 in a cell four times as large, and by 0.2 with 60% more starts, which moved a mean of six sites by 0.1. Most hardly moved, and a few by 1 eV or more. Those starts moved HSE06's vertical levels by 0.4 eV, and formation energies in both HSE06 and r²SCAN by 0.2, apart from two sites in Si₃N₄. Where we compared them, HSE06's gaps of such cells lay from about 1.5 eV under measured ones (SiO₂ and AlN) to about 1 over (Nb₂O₅), so whether a level near an edge is in a real film's gap isn't settled.", "check_against_measurements": "In HSE06, eleven vertical levels in amorphous oxides were 0.9 eV from measured absorption, photoemission and detrapping energies (root mean square), which misses our bar of 0.6, though an absorption also has the attraction that these leave out. The error in a change was 1.2 eV, against 2.1 for predicting none. HSE06's thermodynamic levels in two silicate glasses failed against redox potentials in melts: under 80% of pairs were in order, and changes were worse than predicting none. A melt compensates each charge and these cells don't, and the errors follow the defect's charge, by about 1 eV for each unit.", "definitions": "A level is the Fermi level at which two relaxed charges are equal in energy, whatever barrier lies between them. A vertical level keeps the atoms of its first charge, and has no attraction between electron and hole. Each method's edges are its own highest filled and lowest empty levels of the same cell with nothing added. They can be tail states, and they and the film's own traps can lie on the miscoordinated atoms that a fast quench leaves. U is the level at which a charge gains an electron less that at which it loses one. It is given only at sites where every carrier is on or beside the defect, and the spin on the Si changes in both steps with no bond between anions made or broken, so its mean needn't be the difference of the mean levels. A carrier counts as spread if under about half of it lies in a sphere of 15 atoms' volume. So small a cell can't hold a shallow, hydrogen-like state. A state with no unpaired electron is spin-restricted. Each method has its own state of each charge, which is the lowest that it found, except that one with a spread carrier has to be 0.7 eV lower to count, and one with a carrier trapped elsewhere 0.5 eV. Charges that weren't tried can be lower, as the film itself can trap further carriers. A bond is any contact within 0.45 Å of the covalent radii's sum that no third atom bridges at over 80°. Formation energies have the Fermi level at the method's own valence edge, and exchange atoms with Si and hcp Hf. They leave out what the glass itself gained, where undoing the defect shows a gain. If the Si held all the change, its formal valence would be the charge plus 4. An atom's spin or share is that in its Voronoi cell.", "charges_tried": ["+1", "0", "−1", "−2"], "site": "4 of 6", "place_angstrom": [5.67, 0.86, 3.98], "bonds_of_the_Hf_that_was_there_in_r2scan": "O at 1.95, O at 1.98, O at 2.01, O at 2.08, O at 2.17 Å", "the_host_cells_atoms_by_number_of_bonds_in_r2scan": {"Hf": {"5": 4, "6": 9, "7": 5}, "O": {"2": 37, "3": 33, "4": 2}, "Si": {"4": 18}}, "structure_before_relaxing_made_from_the_r2scan_host": {"lattice_angstrom": [[11.671, 0.136, -0.065], [0.136, 11.793, 0.113], [-0.066, 0.114, 11.023]], "positions_angstrom": {"Hf1": [11.41, 11.2, 8.56], "Hf2": [4.65, 9.94, 5.41], "Hf3": [6.62, 8.73, 2.95], "Hf4": [9.27, 8.8, 1.05], "Hf5": [10.23, 3.2, 1.16], "Hf6": [3.83, 8.27, 1.97], "Hf7": [5.29, 6.45, 5.55], "Hf8": [5.61, 5.52, 9.22], "Hf9": [6.31, 8.98, 8.08], "Hf10": [10.28, 2.3, 8.36], "Hf11": [6.39, 11.01, 0.47], "Hf12": [8.24, 10.66, 5.15], "Hf13": [5.71, 2.35, 0.66], "Hf14": [7.97, 11.83, 8.65], "Hf15": [9.15, 7.39, 5.7], "Hf16": [7.79, 4.68, 6.71], "Hf17": [9.25, 2.15, 4.93], "O18": [7.54, 10.64, 6.95], "O19": [0.67, 1.09, 8.43], "O20": [11.48, 3.58, 7.49], "O21": [1.17, 6.86, 9.68], "O22": [1.81, 2.32, 6.34], "O23": [0.93, 4.69, 5.54], "O24": [10.71, 7.82, 8.32], "O25": [3.38, 10.98, 4.02], "O26": [9.76, 3.53, 10.1], "O27": [8.96, 8.13, 10.3], "O28": [9.8, 1.26, 1.34], "O29": [9.29, 5.88, 3.7], "O30": [0.27, 10.84, 6.74], "O31": [4.72, 10.29, 7.57], "O32": [9.98, 5.2, 1.3], "O33": [6.14, 0.87, 2.03], "O34": [3.28, 0.73, 7.89], "O35": [2.2, 9.01, 2.75], "O36": [5.1, 0.8, 10.74], "O37": [0.75, 9.47, 9.25], "O38": [7.55, 3.04, 0.27], "O39": [1.28, 7.79, 7.23], "O40": [2.63, 3.85, 2.88], "O41": [7.49, 4.55, 8.91], "O42": [5.82, 8.44, 6.19], "O43": [0.48, 3.04, 1.47], "O44": [7.77, 3.82, 4.8], "O45": [8.24, 8.19, 7.69], "O46": [6.71, 10.28, 9.63], "O47": [8.19, 11.91, 10.83], "O48": [2.85, 3.02, 0.34], "O49": [10.01, 11.86, 4.85], "O50": [3.21, 7.4, 0.32], "O51": [4.95, 3.49, 9.88], "O52": [6.02, 0.78, 8.04], "O53": [11.15, 2.63, 5.03], "O54": [9.58, 10.19, 8.83], "O55": [1.72, 5.28, 0.78], "O56": [2.62, 9.2, 5.48], "O57": [9.0, 2.96, 6.75], "O58": [11.02, 7.04, 5.2], "O59": [4.76, 8.36, 3.94], "O60": [8.16, 2.05, 8.95], "O61": [5.77, 5.23, 7.15], "O62": [3.35, 5.34, 9.81], "O63": [4.64, 2.51, 4.15], "O64": [10.49, 0.72, 9.95], "O65": [5.55, 7.44, 8.97], "O66": [5.17, 9.63, 1.46], "O67": [9.67, 0.57, 7.51], "O68": [6.45, 5.68, 0.0], "O69": [5.45, 6.95, 2.13], "O70": [7.2, 4.95, 2.42], "O71": [1.85, 6.92, 4.72], "O72": [10.32, 10.45, 0.78], "O73": [4.59, 5.15, 4.21], "O74": [0.56, 10.4, 4.23], "O75": [7.75, 9.99, 1.79], "O76": [9.26, 3.27, 3.03], "O77": [0.17, 5.55, 3.18], "O78": [9.28, 5.81, 6.89], "O79": [6.27, 10.54, 4.17], "O80": [7.31, 6.32, 5.37], "O81": [7.77, 7.42, 1.72], "O82": [2.49, 3.04, 8.75], "O83": [10.49, 7.73, 2.14], "O84": [10.0, 9.55, 5.61], "O85": [8.04, 8.71, 4.37], "O86": [7.51, 0.94, 4.7], "O87": [4.97, 3.69, 1.9], "O88": [4.8, 0.22, 5.76], "O89": [3.67, 6.99, 6.59], "Si90": [9.37, 8.56, 8.81], "Si91": [6.72, 6.18, 1.47], "Si92": [3.33, 3.66, 9.94], "Si93": [0.61, 7.98, 8.66], "Si94": [10.43, 6.18, 2.49], "Si95": [9.82, 11.92, 0.34], "Si96": [11.12, 10.73, 5.34], "Si97": [4.7, 0.16, 7.4], "Si98": [4.22, 3.85, 3.33], "Si99": [2.11, 9.98, 4.02], "Si100": [0.49, 3.26, 6.1], "Si101": [2.05, 1.76, 7.84], "Si102": [0.53, 5.99, 4.7], "Si103": [2.3, 6.34, 10.68], "Si104": [8.12, 3.38, 9.85], "Si105": [1.89, 3.8, 1.45], "Si106": [8.33, 4.56, 3.47], "Si107": [2.34, 7.66, 6.06], "Si108": [5.67, 0.86, 3.98]}}, "gap_in_hse06_ev": 5.93, "gap_in_r2scan_ev": 4.77, "levels": [{"charges": "+1/0", "above_valence_edge_in_hse06_ev": 0.8, "below_conduction_edge_in_hse06_ev": 5.14, "above_valence_edge_in_r2scan_ev": 0.04, "notes_on_hse06": ["Here a carrier lies mainly on the film's atoms beyond the defect's first neighbours at charge +1, in a trap that the film has anyway or that the defect made."]}, {"charges": "0/−1", "above_valence_edge_in_hse06_ev": 5.97, "below_conduction_edge_in_hse06_ev": -0.03, "above_valence_edge_in_r2scan_ev": 5.02, "notes_on_hse06": ["Here it lies above the conduction edge, so charge −1 is at best metastable."]}, {"charges": "−1/−2", "above_valence_edge_in_hse06_ev": 4.68, "below_conduction_edge_in_hse06_ev": 1.25, "above_valence_edge_in_r2scan_ev": 3.93}, {"charges": "0/−2", "above_valence_edge_in_hse06_ev": 5.32, "below_conduction_edge_in_hse06_ev": 0.61, "above_valence_edge_in_r2scan_ev": 4.47}], "vertical_levels": [{"from_charge": "−1", "to_charge": "0", "above_valence_edge_in_hse06_ev": 3.17, "below_conduction_edge_in_hse06_ev": 2.76}, {"from_charge": "−2", "to_charge": "−1", "above_valence_edge_in_hse06_ev": 2.58, "below_conduction_edge_in_hse06_ev": 3.36}], "u_by_charge_in_hse06_ev": {"−1": -1.29}, "states_in_hse06": [{"charge": "+1", "unpaired_electrons": 1, "carriers": "some trapped elsewhere in the film", "lowest_of_the_charges_tried_at_fermi_levels": "below 0.80 eV", "formation_energy_in_r2scan_ev": 2.49, "correction_included_in_hse06_ev": -0.03, "bonds_of_the_added_Si": "O at 1.61, O at 1.63, O at 1.67, O at 1.70 Å", "atoms_with_most_spin": [{"atom": "O78", "spin": 0.74, "from_the_added_atom_angstrom": 6.1, "bonds": "Hf at 1.98, Hf at 2.13 Å"}, {"atom": "O80", "spin": 0.24, "from_the_added_atom_angstrom": 5.3, "bonds": "Hf at 2.11, Hf at 2.13, Hf at 2.16 Å"}], "other_minima": [{"uncorrected_energy_over_this_in_hse06_ev": 0.55, "unpaired_electrons": 1, "carriers": "on or beside the defect"}, {"uncorrected_energy_over_this_in_hse06_ev": 1.06, "unpaired_electrons": 1}], "unpaired_electrons_tried_in_either_method": [1], "starts": {"HSE06": 4, "r²SCAN": 9}, "largest_force_ev_per_angstrom": 0.042, "relaxed_positions_of_atoms_that_moved_over_0.15_angstrom": {"Hf2": [4.59, 10.16, 5.04], "Hf5": [10.33, 3.12, 1.27], "Hf6": [3.77, 8.3, 1.82], "Hf7": [5.24, 6.38, 5.92], "Hf9": [6.31, 9.0, 7.74], "Hf11": [6.47, 10.77, 0.2], "Hf12": [8.13, 10.73, 4.98], "Hf13": [5.74, 2.38, 1.01], "Hf15": [9.13, 7.54, 5.6], "Hf16": [7.72, 4.53, 6.85], "O18": [7.55, 10.64, 6.8], "O20": [11.48, 3.62, 7.66], "O22": [1.85, 2.52, 6.45], "O23": [0.78, 4.79, 5.69], "O25": [3.1, 11.07, 4.01], "O27": [8.84, 8.22, 10.23], "O31": [4.82, 10.47, 7.16], "O33": [5.87, 1.31, 2.71], "O34": [3.4, 0.81, 7.64], "O36": [5.35, 0.76, 11.13], "O38": [7.56, 2.98, 0.42], "O40": [2.72, 3.84, 3.09], "O41": [7.51, 4.49, 9.04], "O42": [5.66, 8.43, 5.94], "O43": [0.57, 3.01, 1.65], "O45": [8.28, 8.25, 7.55], "O46": [6.64, 10.28, 9.33], "O47": [8.28, 11.72, 10.66], "O48": [2.97, 2.96, 0.55], "O50": [3.23, 7.31, 0.2], "O51": [5.02, 3.42, 10.1], "O52": [6.11, 0.89, 7.82], "O53": [11.14, 2.65, 5.2], "O59": [4.63, 8.7, 3.64], "O61": [5.71, 4.88, 7.25], "O63": [4.99, 2.87, 4.53], "O65": [5.73, 7.27, 8.54], "O66": [5.19, 9.52, 1.16], "O73": [4.59, 5.37, 4.37], "O74": [0.41, 10.3, 4.12], "O79": [6.34, 10.54, 4.03], "O80": [7.36, 6.32, 5.78], "O82": [2.56, 2.84, 8.98], "O84": [9.89, 9.6, 5.5], "O86": [7.37, 1.13, 4.82], "O87": [5.0, 3.88, 2.08], "O88": [4.94, 0.51, 5.41], "O89": [3.56, 6.98, 6.71], "Si92": [3.41, 3.53, 10.11], "Si97": [4.83, 0.32, 7.09], "Si98": [4.32, 4.01, 3.54], "Si99": [1.97, 9.93, 3.95], "Si100": [0.46, 3.34, 6.25], "Si104": [8.14, 3.31, 10.0], "Si105": [1.99, 3.77, 1.63], "Si108": [5.81, 1.47, 4.31]}}, {"charge": "0", "unpaired_electrons": 0, "lowest_of_the_charges_tried_at_fermi_levels": "above 0.80 eV and below 5.32 eV", "formation_energy_in_r2scan_ev": 2.53, "bonds_of_the_added_Si": "O at 1.61, O at 1.64, O at 1.67, O at 1.70 Å", "unpaired_electrons_tried_in_either_method": [0], "starts": {"HSE06": 1, "r²SCAN": 10}, "largest_force_ev_per_angstrom": 0.026, "relaxed_positions_of_atoms_that_moved_over_0.15_angstrom": {"Hf2": [4.59, 10.14, 5.07], "Hf7": [5.25, 6.39, 5.76], "Hf9": [6.27, 9.01, 7.79], "Hf11": [6.45, 10.78, 0.22], "Hf12": [8.13, 10.7, 5.0], "Hf13": [5.77, 2.39, 0.99], "Hf17": [9.22, 2.16, 5.08], "O20": [11.51, 3.62, 7.66], "O22": [1.83, 2.53, 6.41], "O23": [0.73, 4.81, 5.66], "O25": [3.1, 11.04, 4.02], "O27": [8.82, 8.24, 10.22], "O31": [4.79, 10.49, 7.18], "O33": [5.9, 1.31, 2.69], "O34": [3.38, 0.83, 7.61], "O36": [5.34, 0.77, 11.13], "O40": [2.67, 3.76, 3.04], "O42": [5.65, 8.45, 5.98], "O46": [6.6, 10.33, 9.35], "O47": [8.25, 11.73, 10.66], "O48": [2.91, 2.94, 0.49], "O51": [5.01, 3.44, 10.09], "O52": [6.08, 0.91, 7.82], "O53": [11.12, 2.65, 5.2], "O57": [9.0, 3.03, 6.88], "O58": [10.99, 7.2, 5.09], "O59": [4.65, 8.64, 3.69], "O61": [5.76, 5.09, 7.24], "O63": [4.95, 2.84, 4.49], "O65": [5.68, 7.4, 8.76], "O66": [5.16, 9.53, 1.19], "O73": [4.47, 5.33, 4.3], "O74": [0.4, 10.27, 4.13], "O82": [2.57, 2.88, 8.92], "O86": [7.35, 1.13, 4.82], "O87": [4.96, 3.86, 2.04], "O88": [4.93, 0.51, 5.4], "Si92": [3.41, 3.55, 10.08], "Si97": [4.8, 0.33, 7.08], "Si98": [4.26, 3.96, 3.49], "Si99": [1.97, 9.91, 3.97], "Si100": [0.43, 3.35, 6.23], "Si105": [1.94, 3.73, 1.58], "Si108": [5.8, 1.46, 4.3]}}, {"charge": "−1", "unpaired_electrons": 1, "carriers": "on or beside the defect", "formation_energy_in_r2scan_ev": 7.55, "correction_included_in_hse06_ev": 0.38, "bonds_of_the_added_Si": "O at 1.67, O at 1.71, O at 1.76, O at 1.93 Å", "atoms_with_most_spin": [{"atom": "Si108", "spin": 0.56}, {"atom": "O63", "spin": 0.1, "from_the_added_atom_angstrom": 1.7, "bonds": "Si at 1.61, Si at 1.71 Å"}], "other_minima": [{"uncorrected_energy_over_this_in_hse06_ev": -0.32, "unpaired_electrons": 1, "carriers": "some trapped elsewhere in the film"}], "unpaired_electrons_tried_in_either_method": [1], "starts": {"HSE06": 2, "r²SCAN": 17}, "largest_force_ev_per_angstrom": 0.036, "relaxed_positions_of_atoms_that_moved_over_0.15_angstrom": {"Hf2": [4.66, 10.2, 5.09], "Hf7": [5.23, 6.36, 5.77], "Hf9": [6.26, 9.0, 7.84], "Hf11": [6.48, 10.82, 0.3], "Hf13": [5.96, 2.51, 1.25], "Hf17": [9.25, 2.13, 5.09], "O20": [11.54, 3.64, 7.67], "O22": [1.88, 2.54, 6.46], "O23": [0.78, 4.78, 5.64], "O25": [3.15, 11.07, 4.05], "O31": [4.8, 10.46, 7.23], "O33": [6.25, 1.73, 3.03], "O34": [3.36, 0.77, 7.68], "O36": [5.48, 0.86, 11.48], "O38": [7.75, 3.08, 0.44], "O40": [2.47, 3.97, 2.98], "O42": [5.64, 8.44, 6.03], "O44": [7.91, 3.87, 4.9], "O46": [6.6, 10.31, 9.42], "O47": [8.28, 11.71, 10.68], "O48": [2.79, 2.98, 0.49], "O51": [5.05, 3.45, 10.22], "O53": [11.17, 2.6, 5.25], "O57": [9.02, 3.02, 6.9], "O59": [4.69, 8.68, 3.7], "O61": [5.74, 5.09, 7.27], "O63": [4.37, 2.67, 4.39], "O65": [5.66, 7.39, 8.81], "O66": [5.18, 9.54, 1.19], "O73": [4.44, 5.29, 4.33], "O74": [0.45, 10.21, 4.16], "O79": [6.39, 10.54, 4.06], "O82": [2.67, 2.86, 8.95], "O86": [7.53, 0.99, 5.03], "O87": [4.81, 3.88, 2.05], "O88": [5.01, 0.52, 5.52], "O89": [3.56, 6.95, 6.7], "Si92": [3.45, 3.54, 10.15], "Si97": [4.81, 0.31, 7.17], "Si98": [4.04, 3.96, 3.48], "Si100": [0.48, 3.34, 6.25], "Si108": [5.82, 1.81, 4.64]}}, {"charge": "−2", "unpaired_electrons": 0, "carriers": "on or beside the defect", "lowest_of_the_charges_tried_at_fermi_levels": "above 5.32 eV", "formation_energy_in_r2scan_ev": 11.47, "correction_included_in_hse06_ev": 1.09, "bonds_of_the_added_Si": "O at 1.68, O at 1.78, O at 1.79 Å", "other_minima": [{"uncorrected_energy_over_this_in_hse06_ev": 0.37, "unpaired_electrons": 0}], "unpaired_electrons_tried_in_either_method": [0, 2], "starts": {"HSE06": 2, "r²SCAN": 30}, "largest_force_ev_per_angstrom": 0.029, "relaxed_positions_of_atoms_that_moved_over_0.15_angstrom": {"Hf2": [4.69, 10.14, 5.3], "Hf11": [6.43, 11.11, 0.58], "Hf13": [5.83, 2.26, 0.75], "Hf16": [7.6, 4.55, 6.61], "O21": [1.13, 6.84, 9.82], "O25": [3.22, 11.01, 4.19], "O33": [6.67, 0.82, 1.73], "O36": [4.99, 0.8, 10.84], "O40": [2.71, 3.65, 2.97], "O44": [7.87, 3.84, 4.67], "O52": [6.0, 0.76, 8.25], "O55": [1.85, 5.28, 0.94], "O63": [4.89, 2.42, 4.23], "O74": [0.47, 10.27, 4.24], "O78": [9.09, 5.72, 6.86], "O86": [7.39, 1.06, 4.92], "O88": [4.98, 0.49, 5.87], "Si98": [4.32, 3.71, 3.41], "Si108": [5.93, 1.94, 5.46]}}]}